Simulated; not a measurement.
{"formula": "Al2GeSe", "space_group": "I-42d", "property": "band gap under pressure", "method": {"name": "r²SCAN, from cells of slightly less and more volume with the shape and atoms relaxed, at 0 K", "program": "dft", "known_error": "In our tests of r²SCAN on nine mostly stiff crystals without moments, the gap's dE/d ln V was on average 1.0 eV from the measured one and its dE/dP 7 meV per GPa, though a soft crystal's error per GPa can be many times that."}, "notes": ["The remaining notes are on the crystal's structure and ground state.", "The gap in r²SCAN is typically 20 to 30% too narrow, by our tests."], "values": {"gap_slope_with_pressure_meV_per_GPa": -25.8, "gap_slope_with_log_volume_eV": 1.63, "least_direct_gap_slope_with_log_volume_eV": 1.27, "hydrostatic_bulk_modulus_GPa": 63.0}, "structure": {"cell": {"a": 5.723, "c": 11.576}, "sites": [["Al", "8d", 0.2316, 0.25, 0.125], ["Ge", "4a", 0, 0, 0], ["Se", "4b", 0, 0, 0.5]], "relaxed_in": "r²SCAN", "starting_structure": "a calculated one from the Alexandria database"}, "ground_state": {"method": "r²SCAN", "program": "dft", "energy_above_hull_meV_per_atom": 13, "band_gap_eV": 1.54, "magnetic_order": "none"}, "notes_on_the_results": {"notes": ["With 2% less and more volume (steps of 0.02 in ln V), and the shape and atoms relaxed, the pressure changes by +1.31 and −1.21 GPa, which is a bulk modulus of 63.0 GPa. Each 1% of volume changes a by 0.34% and c by 0.31%.", "The r²SCAN gap changes by −33 meV when squeezed and by +32 meV when stretched, so dE/d ln V is 1.63 eV and dE/dP is −25.8 meV per GPa.", "The least direct gap changes by −26 meV when squeezed and by +25 meV when stretched, so its dE/d ln V is 1.27 eV and its dE/dP is −20.2 meV per GPa."]}, "run_times": {"this_property": ["r²SCAN relaxation in a fixed cell, 5 runs (8 atoms, 200 k-points): from 8 s (1 step) to 21 s (2 steps) on 4 vCPUs (AMD EPYC), summing to 74 s.", "r²SCAN single point with band energies, 3 runs (8 atoms, 75 k-points, bands at 39 k-points): 11 to 13 s each on 4 vCPUs (Intel Xeon), summing to 36 s.", "Together these used 7.3 vCPU-minutes."]}}